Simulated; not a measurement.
{"series": "Capture at the levels of Sn_Ga–v_In in crystalline InGaZnO₄, with Ga and Zn ordered in rows", "what_changes": "the charge", "about": "These values are gathered from the members' own records, and the series may have further members that aren't given here. A pair of members is compared in the methods that have both. The methods disagree on it if two put it in opposite orders, each by more than any stated margin, and it's otherwise too close to tell if one is within that margin. Signs are counted likewise. A percentage is null where the mean size is within the margin. Agreement between methods doesn't show that they're right.", "quantities": [{"quantity": "the level above the valence band, in eV", "methods_and_checks": ["DFT, in supercells of 120 to 224 sites, with the screened hybrid HSE06, r²SCAN with 1/ε∞ of exact exchange (DD-r²SCAN), the middle-range hybrid HISS and plain r²SCAN. Each has its own band edges and its own curves, along the line between the two charges' minima. A small v is a vacancy. HSE06's levels passed their lab check, missing 55 measured ones, mostly in Si, Ge and GaN, by 0.13 eV on average (10% of the gap), while HISS's and r²SCAN's failed it. HSE06's differences within a host missed by 0.14 eV, nearly their own mean size, its only three in oxides were about 0.4 eV too shallow, and no gate oxide or silicon nitride was checked."], "members": [{"member": "(+2/+1)", "note": "It lies on site 2 of In's 2 kinds (6 O at a mean 2.19 Å in the crystal). Its own record has further notes. It's outside the gap in r²SCAN."}, {"member": "(0/-1)", "note": "It lies on site 2 of In's 2 kinds (6 O at a mean 2.19 Å in the crystal). 0 is never the stable charge. Its own record has further notes. The search for starts, in HSE06 or r²SCAN, met a state well under its own lowest Sn_Ga–v_In(0), at this charge or another, in which the host had rearranged further or another defect had formed. That state wasn't taken as a start. The search for starts, in HSE06 or r²SCAN, met a state well under its own lowest Sn_Ga–v_In(-1), at this charge or another, in which the host had rearranged further or another defect had formed. That state wasn't taken as a start.", "HSE06": 1.03, "DD-r²SCAN": 1.71, "HISS": 1.61}, {"member": "(-1/-2)", "note": "It lies on site 2 of In's 2 kinds (6 O at a mean 2.19 Å in the crystal). Its own record has further notes. The search for starts, in HSE06 or r²SCAN, met a state well under its own lowest Sn_Ga–v_In(-1), at this charge or another, in which the host had rearranged further or another defect had formed. That state wasn't taken as a start. The search for starts, in HSE06 or r²SCAN, met a state well under its own lowest Sn_Ga–v_In(-2), at this charge or another, in which the host had rearranged further or another defect had formed. That state wasn't taken as a start.", "HSE06": 1.22, "DD-r²SCAN": 1.9, "HISS": 1.81, "r²SCAN": 0.46}]}, {"quantity": "the mean of the two charges' relaxation energies, in eV", "methods_and_checks": ["DFT, in supercells of 120 to 224 sites, with the screened hybrid HSE06, r²SCAN with 1/ε∞ of exact exchange (DD-r²SCAN), the middle-range hybrid HISS and plain r²SCAN. Each has its own band edges and its own curves, along the line between the two charges' minima. A small v is a vacancy. These missed their lab check: 20 in HSE06, mostly in GaN, were too large by 0.17 eV on average (53% of their mean), as an offset and not a factor, though changes within a host were good to 28%."], "members": [{"member": "(+2/+1)", "note": "It lies on site 2 of In's 2 kinds (6 O at a mean 2.19 Å in the crystal). Its own record has further notes. HSE06's and r²SCAN's rest on an extended curve.", "HSE06": 1.11, "DD-r²SCAN": 1.23, "HISS": 1.31}, {"member": "(0/-1)", "note": "It lies on site 2 of In's 2 kinds (6 O at a mean 2.19 Å in the crystal). 0 is never the stable charge. Its own record has further notes. r²SCAN's rests on an extended curve.", "HSE06": 1.08, "DD-r²SCAN": 1.23, "HISS": 1.32, "r²SCAN": 0.38}, {"member": "(-1/-2)", "note": "It lies on site 2 of In's 2 kinds (6 O at a mean 2.19 Å in the crystal). Its own record has further notes. HSE06's rests on an extended curve.", "HSE06": 1.12, "DD-r²SCAN": 1.23, "HISS": 1.32, "r²SCAN": 0.38}]}, {"quantity": "the classical barrier to capturing an electron, in eV, where the level is in the gap and the curves give one under 2.5", "methods_and_checks": ["DFT, in supercells of 120 to 224 sites, with the screened hybrid HSE06, r²SCAN with 1/ε∞ of exact exchange (DD-r²SCAN), the middle-range hybrid HISS and plain r²SCAN. Each has its own band edges and its own curves, along the line between the two charges' minima. A small v is a vacancy. These missed their lab check: half of 16 in HSE06 were 0.12 to 2.3 eV where the measured activation energy is under 0.09, so a high one doesn't show that the real capture is slow."], "members": [{"member": "(+2/+1)", "note": "It lies on site 2 of In's 2 kinds (6 O at a mean 2.19 Å in the crystal). Its own record has further notes. HSE06's and DD-r²SCAN's rest on an extended curve."}, {"member": "(0/-1)", "note": "It lies on site 2 of In's 2 kinds (6 O at a mean 2.19 Å in the crystal). 0 is never the stable charge. Its own record has further notes. HSE06's, DD-r²SCAN's, HISS's and r²SCAN's rest on an extended curve."}, {"member": "(-1/-2)", "note": "It lies on site 2 of In's 2 kinds (6 O at a mean 2.19 Å in the crystal). Its own record has further notes.", "HSE06": 0.07}]}, {"quantity": "the classical barrier to capturing a hole, in eV, where the level is in the gap and the curves give one under 2.5", "methods_and_checks": ["DFT, in supercells of 120 to 224 sites, with the screened hybrid HSE06, r²SCAN with 1/ε∞ of exact exchange (DD-r²SCAN), the middle-range hybrid HISS and plain r²SCAN. Each has its own band edges and its own curves, along the line between the two charges' minima. A small v is a vacancy. These missed their lab check: half of 16 in HSE06 were 0.12 to 2.3 eV where the measured activation energy is under 0.09, so a high one doesn't show that the real capture is slow."], "members": [{"member": "(+2/+1)", "note": "It lies on site 2 of In's 2 kinds (6 O at a mean 2.19 Å in the crystal). Its own record has further notes. HSE06's and DD-r²SCAN's rest on an extended curve.", "HSE06": 0.05, "DD-r²SCAN": 0.0, "HISS": 0.0}, {"member": "(0/-1)", "note": "It lies on site 2 of In's 2 kinds (6 O at a mean 2.19 Å in the crystal). 0 is never the stable charge. Its own record has further notes. HSE06's, DD-r²SCAN's, HISS's and r²SCAN's rest on an extended curve.", "HSE06": 0.0, "DD-r²SCAN": 0.08, "HISS": 0.03, "r²SCAN": 0.01}, {"member": "(-1/-2)", "note": "It lies on site 2 of In's 2 kinds (6 O at a mean 2.19 Å in the crystal). Its own record has further notes. HSE06's, DD-r²SCAN's, HISS's and r²SCAN's rest on an extended curve.", "HSE06": 0.01, "HISS": 0.07, "r²SCAN": 0.01}]}]}